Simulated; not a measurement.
{"formula": "Pd5Ag2Sn", "space_group": "I4/mmm", "property": "orbital make-up of the electronic states", "method": {"name": "r²SCAN, with Löwdin's projections of the states", "program": "our DFT code", "known_error": "In our tests on 61 crystals, our DFT code and VASP agreed within 0.05 eV on a centre and 1 point on a share nine times in ten, but another choice of orbitals often changes a share by 10 to 60% of itself, and typically moves a centre by 0.1 eV, or by 0.3 for an early metal's d and 0.7 for a metal's p."}, "notes": ["Our DFT code projects the states on free atoms' orbitals, made orthogonal by Löwdin's method, and our own script averages over energy, so counts and shares are approximate.", "A shell's centre is the mean energy of the middle 80% of its filled states, over all its element's atoms, and its marks are the means around their 10% and 90% points. Its count includes its share of the bonds, so a formally empty shell has one too.", "Energies are from the Fermi level, and states are counted down to −12 eV, or −17 for Sn 5s and Sn 5p. A shell may have gaps between its marks, so its centre is a mean and needn't be a level. Weight in a distant band can pull a mark far out, and the centre too.", "Densities of states are of both spins, and are converged to about 5%, except beside narrow peaks and in dips. Those at the Fermi level are averaged over about 0.1 eV, so beside a steep edge they take in its tail.", "The rest of the states lies in shells that aren't named, such as most elements' outer s, or in no orbital, as between the atoms. Most metals' empty p shells aren't projected on, so their neighbours' counts and shares take in part of that weight.", "These states are calculated without spin–orbit coupling, which would split Sn 5p."], "structure": {"cell": {"a": 4.121, "c": 15.091}, "sites": [["Pd", "2a", 0, 0, 0], ["Pd", "8g", 0, 0.5, 0.1224], ["Ag", "4e", 0, 0, 0.2494], ["Sn", "2b", 0, 0, 0.5]], "relaxed_in": "r²SCAN", "starting_structure": "a calculated one from the Alexandria database"}, "values": {"filled_shells": {"Pd 4d": {"electrons_per_atom": 9.4, "centre_eV": -2.48, "lower_mark_eV": -4.6, "upper_mark_eV": -0.9}, "Ag 4d": {"electrons_per_atom": 9.8, "centre_eV": -4.28, "lower_mark_eV": -5.4, "upper_mark_eV": -2.2}, "Sn 5s": {"electrons_per_atom": 1.4, "centre_eV": -7.83, "lower_mark_eV": -9.4, "upper_mark_eV": -1.2}, "Sn 5p": {"electrons_per_atom": 2.4, "centre_eV": -4.24, "lower_mark_eV": -5.8, "upper_mark_eV": -1.4}}, "states_at_the_fermi_level_per_eV_per_atom": 0.16, "mean_states_per_eV_per_atom_in_ranges_from_the_fermi_level": {"−1.5 to 0 eV": 1.22, "−0.3 to 0 eV": 0.38, "0 to 0.3 eV": 0.17, "0 to 1.5 eV": 0.29}, "shares_at_the_fermi_level_percent": {"Pd 4d": 46, "Sn 5p": 15, "Sn 5s": 7, "Ag 4d": 4, "the rest": 27}, "states_at_the_fermi_level_per_eV_per_atom_of_its_element": {"Pd 4d": 0.12, "Ag 4d": 0.029, "Sn 5s": 0.096, "Sn 5p": 0.2}}, "ground_state": {"method": "r²SCAN", "program": "our DFT code", "energy_above_hull_meV_per_atom": 0, "magnetic_order": "none"}, "notes_on_the_results": {"notes": ["Within 1.5 eV of the Fermi level the density of states, per eV and atom and averaged over about 0.1 eV, is highest (2.28) at the lower end of that range. Within 1.5 eV of the Fermi level it is lowest (0.16) at +0.10 eV."]}, "run_times": {"this_property": ["Our DFT code, r²SCAN single point with density of states (8 atoms, 9×9×9 k-mesh, 17×17×17 k-mesh for the density of states): 26 s on 16 vCPUs (AMD EPYC)."]}}